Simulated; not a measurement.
{"formula": "V3Fe4", "space_group": "R-3", "property": "Bader charges", "method": {"name": "r²SCAN, with Bader's analysis of the density", "program": "our DFT code", "known_error": "In our tests on over 100 crystals, our DFT code's and VASP's mean charges of an element differed by 0.01 e in the median, and by about 0.3 e at most, in perchlorates, where our DFT code's match a calculation with all the electrons."}, "notes": ["Sites are numbered by element in the order of the structure's list, and are given only where an element's atoms differ by 0.05 e or more.", "A Bader charge is not an oxidation state: in a salt it's usually smaller, and in an alloy it also counts how the atoms share the space.", "Our own script averages the atoms' charges, and gives any maximum of the density on a bond between two like atoms of a non-metal or metalloid to those atoms.", "Electrons between the atoms, as in an electride, count as an atom's unless the density has a maximum there.", "The remaining notes are on the crystal's structure and ground state.", "r²SCAN puts the magnetic metals Cr, Fe and Co too low in energy beside many of their compounds, so one that has been made can seem unstable, most of all where that element is among its competing phases.", "r²SCAN can give a metal moments that are too large, or that the real one lacks, and can choose the wrong order."], "structure": {"cell": {"a": 10.939, "c": 5.066}, "sites": [["V", "18f", 0.0463, 0.2356, 0.1707], ["Fe", "3a", 0, 0, 0], ["Fe", "3b", 0, 0, 0.5], ["Fe", "18f", 0.0478, 0.2389, 0.6677]], "relaxed_in": "r²SCAN", "starting_structure": "a calculated one from the Alexandria database"}, "values": {"mean_charges_e": {"V": 0.81, "Fe": -0.61}, "charges_of_unlike_sites_e": {"Fe1": -0.61, "Fe2": -0.09, "Fe3": -0.69}, "mean_basin_volumes_Å3": {"V": 10.6, "Fe": 13.9}}, "ground_state": {"method": "r²SCAN", "program": "our DFT code", "energy_above_hull_meV_per_atom": 45, "magnetic_order": "ferrimagnetic"}, "run_times": {"this_property": ["Our DFT code, r²SCAN single point with Bader charges (14 atoms, 640 k-points, spin-polarised): 49 s on 16 vCPUs (AMD EPYC)."]}}